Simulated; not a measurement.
{"formula": "RbLiHg2Br6", "space_group": "P1", "property": "electric field gradients and quadrupole couplings", "method": {"name": "r²SCAN+rVV10", "program": "dft", "known_error": "These runs use's own PAW data, which differ from the ground state's."}, "notes": ["The gradients are for atoms at rest. Vzz is the tensor's principal value of largest size. A coupling is the size of eQVzz/h, for the isotope's tabulated quadrupole moment Q (Stone, IAEA, INDC(NDS)-0833, 2021). A site's number counts its element's sites in the structure's order.", "Spin–orbit coupling is left out, which can move the gradients at and beside Hg. In our tests it moved some heavy elements' by next to nothing, and Bi's in Bi₂Se₃ by over half.", "The remaining notes are on the crystal's structure and ground state.", "The gap of a halide in r²SCAN+rVV10 is typically 25 to 35% too narrow, by our tests."], "caution": "Some of these results are doubtful; see the notes after them.", "values": {"sites": {"Rb": {"Vzz_1e21_V_per_m2": 2.45, "asymmetry": 0.61, "isotope": "87Rb", "quadrupole_coupling_size_MHz": 7.91, "highest_NQR_line_MHz": 4.19}, "Li": {"Vzz_1e21_V_per_m2": 0.066, "asymmetry": 0.54, "isotope": "7Li", "quadrupole_coupling_size_MHz": 0.064, "highest_NQR_line_MHz": 0.033}, "Hg1": {"Vzz_1e21_V_per_m2": 20.0, "asymmetry": 0.97, "Vzz_axis": "towards a neighbouring Br", "isotope": "201Hg", "quadrupole_coupling_size_MHz": 187, "highest_NQR_line_MHz": 107}, "Hg2": {"Vzz_1e21_V_per_m2": 26.2, "asymmetry": 0.52, "Vzz_axis": "at 72° to its shortest bond (to Br)", "isotope": "201Hg", "quadrupole_coupling_size_MHz": 245, "highest_NQR_line_MHz": 128}, "Br1": {"Vzz_1e21_V_per_m2": 36.6, "asymmetry": 0.24, "isotope": "79Br", "quadrupole_coupling_size_MHz": 274, "highest_NQR_line_MHz": 138}, "Br2": {"Vzz_1e21_V_per_m2": -24.6, "asymmetry": 0.99, "isotope": "79Br", "quadrupole_coupling_size_MHz": 184, "highest_NQR_line_MHz": 106}, "Br3": {"Vzz_1e21_V_per_m2": 37.3, "asymmetry": 0.02, "isotope": "79Br", "quadrupole_coupling_size_MHz": 278, "highest_NQR_line_MHz": 139}, "Br4": {"Vzz_1e21_V_per_m2": 25.7, "asymmetry": 0.16, "isotope": "79Br", "quadrupole_coupling_size_MHz": 192, "highest_NQR_line_MHz": 96.2}, "Br5": {"Vzz_1e21_V_per_m2": 30.0, "asymmetry": 0.24, "isotope": "79Br", "quadrupole_coupling_size_MHz": 224, "highest_NQR_line_MHz": 113}, "Br6": {"Vzz_1e21_V_per_m2": 34.5, "asymmetry": 0.25, "isotope": "79Br", "quadrupole_coupling_size_MHz": 258, "highest_NQR_line_MHz": 130}}}, "structure": {"cell": {"a": 6.885, "b": 7.492, "c": 7.607, "alpha": 113.76, "beta": 90.58, "gamma": 111.89}, "sites": [["Rb", "1a", 0, 0, 0], ["Li", "1a", 0.5789, 0.1363, 0.6545], ["Hg", "1a", 0.238, 0.4952, 0.6452], ["Hg", "1a", 0.6935, 0.5381, 0.2551], ["Br", "1a", 0.0537, 0.5171, 0.3174], ["Br", "1a", 0.421, 0.2651, 0.412], ["Br", "1a", 0.409, 0.3876, 0.9446], ["Br", "1a", 0.4936, 0.9108, 0.8476], ["Br", "1a", 0.7971, 0.9539, 0.42], ["Br", "1a", 0.9197, 0.4799, 0.8242]], "relaxed_in": "r²SCAN+rVV10", "starting_structure": "a calculated one from the Alexandria database"}, "ground_state": {"method": "r²SCAN+rVV10", "program": "dft", "energy_above_hull_meV_per_atom": 66, "magnetic_order": "none"}, "notes_on_the_results": {"notes": ["We haven't compared a gradient at Hg1 and Hg2 with measurement, so the known error doesn't cover it.", "Where the asymmetry is near 1, Vzz's sign and axis say little.", "The remaining notes are on the crystal's structure and ground state.", "The crystal's relaxation moved far from the starting structure."]}, "run_times": {"this_property": ["r²SCAN+rVV10 single point with electric field gradients (10 atoms, 144 k-points): 52 s on 4 vCPUs (Intel Xeon)."]}}